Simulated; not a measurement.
{"formula": "CaZrO3", "space_group": "Pnma", "property": "the elastic constants, and the bulk, shear and Young's moduli", "method": {"name": "small strains, starting from the crystal as relaxed in RPBE", "program": "our DFT code", "run_in": "RPBE", "as_run": ["Our DFT code strained the relaxed crystal, in RPBE."], "in_general": "The cell is strained slightly along each independent direction, its atoms are relaxed, and the elastic constants are read from the stresses, in the ground state's own method and magnetic order. The moduli are Hill's means for a dense polycrystal at 0 K. They say how a perfect crystal gives at first, and nothing of when it yields or breaks. Our DFT code, VASP or ABINIT gives the forces and stresses, and our own scripts fit the constants to them. Outside our DFT code they also relax the atoms, and they correct VASP's stress for its cutoff."}, "notes": ["Our DFT code strained the relaxed crystal, in RPBE."], "structure": {"cell": {"a": 5.846, "b": 8.143, "c": 5.668}, "sites": [["Ca", "4c", 0.0477, 0.25, 0.4874], ["Zr", "4a", 0, 0, 0], ["O", "4c", 0.4608, 0.25, 0.6043], ["O", "8d", 0.2015, 0.5553, 0.6993]], "relaxed_in": "RPBE", "starting_structure": "a measured one from the Crystallography Open Database"}, "values": {"bulk_modulus_in_GPa": 140, "shear_modulus_in_GPa": 84, "Young's_modulus_in_GPa": 209}, "notes_on_the_results": {"notes": ["Elastic constants in GPa (atoms relaxed under strains of about 1%, x along a and y in the plane of a and b): C₁₁ = 266, C₁₂ = 77.2, C₁₃ = 96.0, C₂₂ = 256, C₂₃ = 75.8, C₃₃ = 240, C₄₄ = 77.7, C₅₅ = 86.8, C₆₆ = 84.4.", "A polycrystal, by Hill's mean: bulk modulus 140 GPa, shear modulus 83.7 GPa, Young's modulus 209 GPa, Poisson's ratio 0.25."]}, "run_times": {"this_calculation": ["Our DFT code, RPBE relaxation in a fixed cell for the elastic constants, 7 runs (20 atoms, 72 k-points): from 6 s to 24 s (both of those: 3 steps) on 16 vCPUs, summing to 1.9 min."]}}